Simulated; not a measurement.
{"formula": "Pt6Si5", "space_group": "P2_1/m", "property": "orbital make-up of the electronic states", "method": {"name": "r²SCAN, with Löwdin's projections of the states", "program": "our DFT code", "known_error": "In our tests on 61 crystals, our DFT code and VASP agreed within 0.05 eV on a centre and 1 point on a share nine times in ten, but another choice of orbitals often changes a share by 10 to 60% of itself, and typically moves a centre by 0.1 eV, or by 0.3 for an early metal's d and 0.7 for a metal's p."}, "notes": ["Our DFT code projects the states on free atoms' orbitals, made orthogonal by Löwdin's method, and our own script averages over energy, so counts and shares are approximate.", "A shell's centre is the mean energy of the middle 80% of its filled states, over all its element's atoms, and its marks are the means around their 10% and 90% points. Its count includes its share of the bonds, so a formally empty shell has one too.", "Energies are from the Fermi level, and states are counted down to −12 eV, or −17 for Si 3p. A shell may have gaps between its marks, so its centre is a mean and needn't be a level. Weight in a distant band can pull a mark far out, and the centre too.", "Densities of states are of both spins, and are converged to about 5%, except beside narrow peaks and in dips. Those at the Fermi level are averaged over about 0.1 eV, so beside a steep edge they take in its tail.", "The rest of the states lies in shells that aren't named, such as most elements' outer s, or in no orbital, as between the atoms. Most metals' empty p shells aren't projected on, so their neighbours' counts and shares take in part of that weight.", "These states are calculated without spin–orbit coupling, which would split Pt 5d."], "structure": {"cell": {"a": 6.191, "b": 3.519, "c": 15.474, "beta": 93.41}, "sites": [["Pt", "2e", 0.0074, 0.25, 0.2816], ["Pt", "2e", 0.1979, 0.25, 0.9987], ["Pt", "2e", 0.2808, 0.25, 0.8219], ["Pt", "2e", 0.3405, 0.25, 0.1737], ["Pt", "2e", 0.5288, 0.25, 0.577], ["Pt", "2e", 0.8515, 0.25, 0.4479], ["Si", "2e", 0.2216, 0.25, 0.4263], ["Si", "2e", 0.2318, 0.25, 0.665], ["Si", "2e", 0.5647, 0.25, 0.9357], ["Si", "2e", 0.6846, 0.25, 0.7206], ["Si", "2e", 0.9457, 0.25, 0.1198]], "relaxed_in": "r²SCAN", "starting_structure": "a calculated one from the Materials Project"}, "values": {"filled_shells": {"Pt 5d": {"electrons_per_atom": 9.0, "centre_eV": -4.53, "lower_mark_eV": -7.1, "upper_mark_eV": -2.2}, "Si 3p": {"electrons_per_atom": 2.7, "centre_eV": -4.95, "lower_mark_eV": -8.5, "upper_mark_eV": -1.1}}, "states_at_the_fermi_level_per_eV_per_atom": 0.12, "mean_states_per_eV_per_atom_in_ranges_from_the_fermi_level": {"−1.5 to 0 eV": 0.32, "−0.3 to 0 eV": 0.16, "0 to 0.3 eV": 0.11, "0 to 1.5 eV": 0.22}, "shares_at_the_fermi_level_percent": {"Si 3p": 44, "Pt 5d": 35, "the rest": 21}, "states_at_the_fermi_level_per_eV_per_atom_of_its_element": {"Pt 5d": 0.077, "Si 3p": 0.12}}, "ground_state": {"method": "r²SCAN", "program": "our DFT code", "energy_above_hull_meV_per_atom": 0, "magnetic_order": "none"}, "notes_on_the_results": {"notes": ["Within 1.5 eV of the Fermi level the density of states, per eV and atom and averaged over about 0.1 eV, is highest (0.53) at −1.35 eV. Within 1.5 eV of the Fermi level it is lowest (0.11) at +0.20 eV."]}, "run_times": {"this_property": ["Our DFT code, r²SCAN single point with density of states (22 atoms, 180 k-points, 1,045-point k-mesh for the density of states): 2.7 min on 16 vCPUs (AMD EPYC)."]}}